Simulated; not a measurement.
{"material": "amorphous HfO₂", "defect": "Pb in place of Hf", "method": "These results are calculated by density functional theory, in the hybrid HSE06 unless a key names another functional. The film is modelled by 6 periodic cells, with no surface, which were chosen from 12 for a low energy and a wide gap. First the learned potential PET-MAD-S 1.6 quenched them from the melt at about 70 K/ps, with springs to keep hot anions from pairing. r²SCAN then aged each by keeping whichever of over 100 local disturbances lowered it, and r²SCAN+rVV10 relaxed it to zero stress. Plain r²SCAN then relaxed its atoms once more. Each site is a random Hf atom of a cell. The film only relaxes about the defect, and isn't melted or annealed with it, so an impurity that was there during growth may be bonded otherwise. Our plane-wave PAW DFT code relaxed each charge at fixed volume and spin, first in r²SCAN (500 eV) from distorted starts and from the neighbouring charges' structures, and then in HSE06 (450 eV) from the best of those, at Γ. Spin–orbit coupling and zero-point motion are left out. Charged cells have Kumagai and Oba's correction, and vertical levels that of Gake et al., both in our own code, with the film's dielectric constants from perturbation theory in r²SCAN, at Γ in one to three of its cells.", "known_error": "In our tests, mostly on vacancies, H and main-group guests in oxides and nitrides, a site's thermodynamic level in HSE06 moved by 0.05 eV in VASP at the same structures (root mean square), by 0.2 in a cell four times as large, and by 0.2 with 60% more starts, which moved a mean of six sites by 0.1. Most hardly moved, and a few by 1 eV or more. Those starts moved HSE06's vertical levels by 0.4 eV, and formation energies in both HSE06 and r²SCAN by 0.2, apart from two sites in Si₃N₄. Where we compared them, HSE06's gaps of such cells lay from about 1.5 eV under measured ones (SiO₂ and AlN) to about 1 over (Nb₂O₅), so whether a level near an edge is in a real film's gap isn't settled.", "check_against_measurements": "In HSE06, eleven vertical levels in amorphous oxides were 0.9 eV from measured absorption, photoemission and detrapping energies (root mean square), which misses our bar of 0.6, though an absorption also has the attraction that these leave out. The error in a change was 1.2 eV, against 2.1 for predicting none. HSE06's thermodynamic levels in two silicate glasses failed against redox potentials in melts: under 80% of pairs were in order, and changes were worse than predicting none. A melt compensates each charge and these cells don't, and the errors follow the defect's charge, by about 1 eV for each unit.", "definitions": "A level is the Fermi level at which two relaxed charges are equal in energy, whatever barrier lies between them. A vertical level keeps the atoms of its first charge, and has no attraction between electron and hole. Each method's edges are its own highest filled and lowest empty levels of the same cell with nothing added. They can be tail states, and they and the film's own traps can lie on the miscoordinated atoms that a fast quench leaves. U is the level at which a charge gains an electron less that at which it loses one. It is given only at sites where every carrier is on or beside the defect, and the spin on the Pb changes in both steps with no bond between anions made or broken, so its mean needn't be the difference of the mean levels. A carrier counts as spread if under about half of it lies in a sphere of 15 atoms' volume. So small a cell can't hold a shallow, hydrogen-like state. A state with no unpaired electron is spin-restricted. Each method has its own state of each charge, which is the lowest that it found, except that one with a spread carrier has to be 0.7 eV lower to count, and one with a carrier trapped elsewhere 0.5 eV. Charges that weren't tried can be lower, as the film itself can trap further carriers. A bond is any contact within 0.45 Å of the covalent radii's sum that no third atom bridges at over 80°. Formation energies have the Fermi level at the method's own valence edge, and exchange atoms with fcc Pb and hcp Hf. They leave out what the glass itself gained, where undoing the defect shows a gain. If the Pb held all the change, its formal valence would be the charge plus 4. An atom's spin or share is that in its Voronoi cell.", "charges_tried": ["+1", "0", "−1", "−2"], "site": "6 of 6", "place_angstrom": [0.74, 1.91, 9.26], "bonds_of_the_Hf_that_was_there_in_r2scan": "O at 1.96, O at 1.98, O at 2.13, O at 2.19, O at 2.20, O at 2.21, O at 2.75 Å", "the_host_cells_atoms_by_number_of_bonds_in_r2scan": {"Hf": {"5": 1, "6": 12, "7": 19, "8": 4}, "O": {"2": 3, "3": 42, "4": 25, "5": 2}}, "structure_before_relaxing_made_from_the_r2scan_host": {"lattice_angstrom": [[11.318, 0.218, -0.187], [0.216, 10.967, -0.018], [-0.187, -0.018, 10.689]], "positions_angstrom": {"Hf1": [10.1, 7.27, 6.88], "Hf2": [10.08, 7.34, -0.16], "Hf3": [4.22, 4.71, 1.27], "Hf4": [3.18, 8.56, 7.41], "Hf5": [4.3, 5.72, 5.97], "Hf6": [3.31, 7.65, 10.53], "Hf7": [9.92, 6.94, 3.65], "Hf8": [4.31, 1.42, 3.61], "Hf9": [8.03, 4.73, 6.18], "Hf10": [7.99, 10.23, 10.1], "Hf11": [1.18, 5.61, 9.34], "Hf12": [7.8, 1.91, 4.42], "Hf13": [5.63, 3.45, 8.88], "Hf14": [8.94, 9.8, 5.06], "Hf15": [10.22, 3.78, 3.94], "Hf16": [-0.33, 9.79, 8.67], "Hf17": [8.78, 4.35, 9.51], "Hf18": [6.71, 10.39, 2.45], "Hf19": [6.57, 7.14, 8.35], "Hf20": [2.04, 3.28, 3.38], "Hf21": [1.45, 6.5, 2.17], "Hf22": [1.15, 5.49, 5.66], "Hf23": [7.9, 4.55, 2.11], "Hf24": [3.75, 8.6, 3.21], "Hf25": [6.62, 7.55, 4.53], "Hf26": [10.22, 2.08, 1.03], "Hf27": [1.9, 0.21, 1.03], "Hf28": [3.78, 1.9, 6.77], "Hf29": [4.54, -0.04, 9.56], "Hf30": [0.54, 1.5, 5.99], "Hf31": [6.94, 7.34, 1.05], "Hf32": [6.18, 10.42, 6.59], "Hf33": [1.08, 9.06, 5.13], "Hf34": [10.05, 9.96, 1.89], "Hf35": [8.76, 1.84, 7.6], "O36": [9.69, 5.17, 2.56], "O37": [3.11, 9.21, 5.15], "O38": [9.78, 5.43, 5.28], "O39": [1.72, 8.12, 3.36], "O40": [7.88, 0.41, 6.14], "O41": [3.01, 9.28, 1.21], "O42": [3.91, 9.16, 9.28], "O43": [-0.02, 0.03, 1.91], "O44": [1.46, 3.71, 9.03], "O45": [4.67, 6.93, 7.61], "O46": [5.22, 1.12, 5.49], "O47": [6.82, 5.11, 8.75], "O48": [8.09, 9.11, 1.48], "O49": [5.84, 8.35, 2.53], "O50": [0.67, 3.43, 5.29], "O51": [7.43, 2.56, 8.99], "O52": [6.85, 9.63, 4.55], "O53": [2.89, 4.73, 4.82], "O54": [10.83, 1.2, 7.48], "O55": [6.56, 8.44, 6.69], "O56": [8.64, 3.49, 0.59], "O57": [6.64, 10.46, 8.54], "O58": [4.18, 3.32, 2.84], "O59": [8.41, 6.46, 7.53], "O60": [6.31, 1.42, 3.07], "O61": [10.65, 7.96, 8.67], "O62": [4.65, 7.15, 4.48], "O63": [10.56, 7.67, 1.81], "O64": [8.84, 0.55, 0.82], "O65": [4.28, 10.51, 7.26], "O66": [7.81, 4.04, 4.18], "O67": [8.43, 6.07, 0.42], "O68": [6.09, 5.48, 1.71], "O69": [6.28, 10.68, 0.41], "O70": [13.85, 1.58, 2.38], "O71": [8.97, 2.56, 2.78], "O72": [8.68, 7.77, 5.19], "O73": [9.27, 3.87, 7.57], "O74": [4.69, 10.48, 3.01], "O75": [0.48, 5.53, 3.71], "O76": [0.31, 5.68, 7.47], "O77": [3.1, 5.57, 10.33], "O78": [8.67, 10.98, 3.39], "O79": [-0.68, 5.29, -0.74], "O80": [1.95, 1.55, 7.47], "O81": [4.43, 3.86, 7.11], "O82": [10.03, 2.55, 9.59], "O83": [2.17, 4.61, 1.87], "O84": [4.95, 3.51, 10.67], "O85": [4.87, 1.65, 8.45], "O86": [10.4, 9.15, 3.78], "O87": [9.76, 2.22, 5.3], "O88": [2.78, 1.97, 4.98], "O89": [3.51, 6.84, 1.9], "O90": [2.57, 6.8, 6.28], "O91": [0.65, 10.94, 4.84], "O92": [10.21, 9.42, -0.15], "O93": [1.0, 6.91, 0.3], "O94": [5.38, 7.29, 10.3], "O95": [8.98, 0.03, 8.69], "O96": [7.32, 2.83, 6.29], "O97": [11.37, 7.46, 5.24], "O98": [12.01, 2.19, 11.05], "O99": [2.2, 7.41, 8.86], "O100": [10.13, 9.39, 6.61], "O101": [0.15, 2.76, 2.81], "O102": [7.8, 8.15, 9.74], "O103": [3.03, 0.9, 10.38], "O104": [7.86, 6.76, 3.06], "O105": [1.33, 9.34, 7.2], "O106": [0.72, -0.22, 9.83], "O107": [6.39, 5.84, 5.77], "Pb108": [0.74, 1.91, 9.26]}}, "gap_in_hse06_ev": 5.61, "gap_in_r2scan_ev": 4.49, "levels": [{"charges": "+1/0", "above_valence_edge_in_hse06_ev": 1.05, "below_conduction_edge_in_hse06_ev": 4.56, "above_valence_edge_in_r2scan_ev": 0.41, "notes_on_hse06": ["Here the spin changes on the atoms beside the Pb, and hardly on the Pb itself."]}, {"charges": "0/−1", "above_valence_edge_in_hse06_ev": 2.48, "below_conduction_edge_in_hse06_ev": 3.13, "above_valence_edge_in_r2scan_ev": 1.61}, {"charges": "−1/−2", "above_valence_edge_in_hse06_ev": 1.9, "below_conduction_edge_in_hse06_ev": 3.71, "above_valence_edge_in_r2scan_ev": 1.19}, {"charges": "0/−2", "above_valence_edge_in_hse06_ev": 2.19, "below_conduction_edge_in_hse06_ev": 3.42, "above_valence_edge_in_r2scan_ev": 1.4}], "vertical_levels": [{"from_charge": "+1", "to_charge": "0", "above_valence_edge_in_hse06_ev": 2.8, "below_conduction_edge_in_hse06_ev": 2.81}, {"from_charge": "0", "to_charge": "+1", "above_valence_edge_in_hse06_ev": -0.19, "below_conduction_edge_in_hse06_ev": 5.8, "notes_on_hse06": ["Here it lies within the valence band."]}, {"from_charge": "0", "to_charge": "−1", "above_valence_edge_in_hse06_ev": 4.61, "below_conduction_edge_in_hse06_ev": 1.01}, {"from_charge": "−1", "to_charge": "0", "above_valence_edge_in_hse06_ev": 0.91, "below_conduction_edge_in_hse06_ev": 4.7}, {"from_charge": "−1", "to_charge": "−2", "above_valence_edge_in_hse06_ev": 3.28, "below_conduction_edge_in_hse06_ev": 2.33}, {"from_charge": "−2", "to_charge": "−1", "above_valence_edge_in_hse06_ev": 0.59, "below_conduction_edge_in_hse06_ev": 5.02}], "u_by_charge_in_hse06_ev": {"−1": -0.59}, "states_in_hse06": [{"charge": "+1", "unpaired_electrons": 1, "carriers": "on or beside the defect", "lowest_of_the_charges_tried_at_fermi_levels": "below 1.05 eV", "formation_energy_in_r2scan_ev": 8.32, "correction_included_in_hse06_ev": 0.01, "bonds_of_the_added_Pb": "O at 2.06, O at 2.10, O at 2.12, O at 2.20, O at 2.32, O at 2.39, O at 2.50 Å", "atoms_with_most_spin": [{"atom": "O98", "spin": 0.54, "from_the_added_atom_angstrom": 2.1, "bonds": "Pb at 2.10, Hf at 2.13, Hf at 2.48 Å"}, {"atom": "O82", "spin": 0.46, "from_the_added_atom_angstrom": 2.5, "bonds": "Hf at 2.10, Hf at 2.28, Pb at 2.50, Hf at 2.62 Å"}], "other_minima": [{"uncorrected_energy_over_this_in_hse06_ev": 0.32, "unpaired_electrons": 1}], "unpaired_electrons_tried_in_either_method": [1], "starts": {"HSE06": 3, "r²SCAN": 15}, "largest_force_ev_per_angstrom": 0.027, "relaxed_positions_of_atoms_that_moved_over_0.15_angstrom": {"Hf2": [10.23, 7.33, -0.13], "Hf22": [1.19, 5.39, 5.79], "Hf28": [3.69, 2.45, 6.6], "Hf29": [4.47, -0.01, 9.42], "O42": [3.68, 9.23, 9.39], "O44": [1.78, 3.74, 8.66], "O46": [5.03, 1.28, 5.56], "O53": [2.99, 4.35, 5.39], "O55": [6.71, 8.54, 6.75], "O57": [6.62, 10.71, 8.52], "O63": [10.69, 7.58, 1.85], "O65": [4.35, 10.25, 7.33], "O67": [8.53, 6.18, 0.41], "O70": [13.84, 1.66, 2.21], "O75": [0.72, 5.35, 3.78], "O80": [2.06, 1.45, 7.3], "O81": [4.73, 4.11, 7.27], "O85": [4.63, 1.76, 8.3], "O88": [2.62, 1.84, 4.87], "O91": [0.58, 10.83, 4.76], "O98": [11.88, 2.48, 10.95], "O102": [7.66, 8.25, 9.7], "O107": [6.47, 5.94, 5.86], "Pb108": [1.12, 1.85, 9.16]}}, {"charge": "0", "unpaired_electrons": 0, "lowest_of_the_charges_tried_at_fermi_levels": "above 1.05 eV and below 2.19 eV", "formation_energy_in_r2scan_ev": 8.72, "bonds_of_the_added_Pb": "O at 2.04, O at 2.07, O at 2.17, O at 2.25, O at 2.27, O at 2.31 Å", "other_minima": [{"uncorrected_energy_over_this_in_hse06_ev": 0.25, "unpaired_electrons": 0}], "unpaired_electrons_tried_in_either_method": [0], "starts": {"HSE06": 2, "r²SCAN": 9}, "largest_force_ev_per_angstrom": 0.032, "relaxed_positions_of_atoms_that_moved_over_0.15_angstrom": {"Hf28": [3.65, 2.41, 6.68], "O42": [3.72, 9.21, 9.39], "O44": [1.71, 3.77, 8.74], "O46": [5.02, 1.26, 5.62], "O53": [2.96, 4.4, 5.33], "O55": [6.69, 8.52, 6.76], "O57": [6.64, 10.69, 8.53], "O65": [4.35, 10.26, 7.33], "O75": [0.61, 5.44, 3.78], "O81": [4.65, 4.11, 7.28], "O85": [4.62, 1.76, 8.35], "O88": [2.62, 1.84, 4.95]}}, {"charge": "−1", "unpaired_electrons": 1, "carriers": "on or beside the defect", "formation_energy_in_r2scan_ev": 10.34, "correction_included_in_hse06_ev": 0.07, "bonds_of_the_added_Pb": "O at 2.10, O at 2.24, O at 2.30, O at 2.31, O at 2.46 Å", "atoms_with_most_spin": [{"atom": "O98", "spin": 0.32, "from_the_added_atom_angstrom": 2.1, "bonds": "Pb at 2.10, Hf at 2.15, Hf at 2.18 Å"}, {"atom": "Pb108", "spin": 0.28}, {"atom": "O80", "spin": 0.19, "from_the_added_atom_angstrom": 2.2, "bonds": "Hf at 2.03, Hf at 2.04, Pb at 2.24 Å"}], "unpaired_electrons_tried_in_either_method": [1], "starts": {"HSE06": 1, "r²SCAN": 16}, "largest_force_ev_per_angstrom": 0.025, "relaxed_positions_of_atoms_that_moved_over_0.15_angstrom": {"Hf2": [10.37, 7.28, -0.13], "Hf5": [4.34, 5.89, 5.99], "Hf11": [1.36, 5.6, 9.18], "Hf12": [7.63, 1.85, 4.5], "Hf22": [1.2, 5.38, 5.87], "Hf28": [3.29, 2.89, 6.79], "Hf29": [4.44, 0.09, 9.37], "Hf30": [0.35, 1.34, 5.98], "O42": [3.72, 9.26, 9.36], "O44": [2.11, 4.32, 7.69], "O45": [4.69, 7.17, 7.54], "O46": [5.64, 1.15, 5.25], "O50": [0.71, 3.28, 5.33], "O53": [3.01, 4.54, 5.14], "O54": [10.7, 1.04, 7.44], "O55": [6.78, 8.6, 6.75], "O57": [6.61, 10.91, 8.49], "O60": [6.34, 1.46, 2.85], "O63": [10.77, 7.41, 1.86], "O65": [4.38, 10.34, 7.27], "O66": [7.61, 3.99, 4.25], "O67": [8.6, 6.27, 0.22], "O75": [0.61, 5.35, 3.82], "O76": [0.13, 5.75, 7.52], "O77": [3.06, 5.43, 10.29], "O79": [-0.45, 5.18, -0.72], "O80": [1.85, 1.55, 7.33], "O81": [4.82, 4.24, 7.14], "O82": [9.89, 2.51, 9.65], "O85": [4.44, 1.92, 8.22], "O88": [3.02, 2.01, 4.99], "O91": [0.57, 10.8, 4.78], "O92": [10.11, 9.32, -0.04], "O93": [1.19, 6.92, 0.27], "O94": [5.22, 7.21, 10.37], "O98": [11.99, 2.32, 11.16], "O102": [7.4, 8.33, 9.65], "O107": [6.46, 6.01, 5.84]}}, {"charge": "−2", "unpaired_electrons": 0, "carriers": "on or beside the defect", "lowest_of_the_charges_tried_at_fermi_levels": "above 2.19 eV", "formation_energy_in_r2scan_ev": 11.52, "correction_included_in_hse06_ev": 0.29, "bonds_of_the_added_Pb": "O at 2.10, O at 2.25, O at 2.46, Hf at 3.16 Å", "other_minima": [{"uncorrected_energy_over_this_in_hse06_ev": 0.17, "unpaired_electrons": 0}], "unpaired_electrons_tried_in_either_method": [0, 2], "starts": {"HSE06": 2, "r²SCAN": 20}, "largest_force_ev_per_angstrom": 0.03, "relaxed_positions_of_atoms_that_moved_over_0.15_angstrom": {"Hf2": [10.36, 7.28, -0.13], "Hf5": [4.32, 5.89, 5.99], "Hf11": [1.35, 5.68, 9.14], "Hf12": [7.64, 1.85, 4.53], "Hf22": [1.23, 5.41, 5.84], "Hf23": [7.81, 4.48, 2.31], "Hf28": [3.28, 2.89, 6.77], "Hf29": [4.45, 0.11, 9.37], "Hf30": [0.36, 1.36, 6.08], "Hf32": [6.22, 10.57, 6.53], "Hf35": [8.71, 1.82, 7.77], "O42": [3.78, 9.26, 9.34], "O44": [2.25, 4.5, 7.56], "O45": [4.67, 7.16, 7.56], "O46": [5.66, 1.15, 5.23], "O50": [0.74, 3.27, 5.31], "O51": [7.36, 2.53, 9.12], "O53": [3.01, 4.61, 5.04], "O54": [10.73, 1.11, 7.57], "O55": [6.75, 8.61, 6.73], "O56": [8.59, 3.62, 0.69], "O57": [6.63, 10.92, 8.48], "O60": [6.37, 1.47, 2.84], "O63": [10.75, 7.41, 1.86], "O65": [4.38, 10.36, 7.24], "O66": [7.52, 3.97, 4.29], "O67": [8.58, 6.28, 0.21], "O75": [0.57, 5.36, 3.81], "O76": [0.11, 5.69, 7.49], "O77": [3.01, 5.45, 10.26], "O79": [-0.48, 5.17, -0.71], "O80": [1.86, 1.64, 7.35], "O81": [4.88, 4.22, 7.06], "O82": [9.79, 2.55, 9.69], "O85": [4.45, 1.92, 8.19], "O88": [3.09, 2.06, 4.96], "O90": [2.52, 6.96, 6.16], "O91": [0.54, 10.83, 4.85], "O92": [10.01, 9.28, -0.03], "O93": [1.18, 6.93, 0.27], "O94": [5.16, 7.2, 10.43], "O96": [7.34, 2.78, 6.47], "O98": [11.88, 2.09, 11.03], "O102": [7.33, 8.33, 9.65], "O106": [0.75, -0.63, 10.01], "O107": [6.46, 6.04, 5.87], "Pb108": [0.62, 2.61, 9.25]}}]}